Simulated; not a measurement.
{"series": "A radical breaks one of a surface atom's bonds (the surface: Ge(100)-(2×1), with one F on each dimer atom; the site: 1; the bond: to *Ge (a back bond); the atom's end groups: F₃; the atom's bonds to the solid: 1; the atom that the radical attacks: the reacting one; the earlier steps: 2 × F₂)", "what_changes": "the etchant", "about": "These values are gathered from the members' own records, and the series may have further members that aren't given here. A pair of members is compared in the methods that have both. The methods disagree on it if two put it in opposite orders, each by more than any stated margin, and it's otherwise too close to tell if one is within that margin. Signs are counted likewise. A percentage is null where the mean size is within the margin. Agreement between methods doesn't show that they're right.", "quantities": [{"quantity": "the reaction energy, in eV", "methods_and_checks": [{"for": ["Br"], "about": "Plane-wave PAW DFT on slabs in the DFT code, with no zero-point terms. A learned potential proposed the structures, r²SCAN+rVV10 converged them, and any other method is a single point on those. For five abstractions of H from silanes and germane by H or Br atoms in the gas, whose measured activation energies are 0.03 to 0.22 eV, r²SCAN+rVV10 and HSE06-D3(BJ) gave no barrier, and CCSD(T) on r²SCAN+rVV10's paths was 67% too low, so all missed our mark. The highest step of one atom's removal didn't predict the measured activation energies of eight whole etches of Si and SiO₂, and missed our mark. Three of those, all by halogens or their atoms, had a stage for which no path to a stable product was found, and the other five were off by 0.8 eV on average (about 80%). RPBE has no dispersion term, so can put a state that dispersion binds, as it does a large adsorbed molecule, far too high. The methods' agreement is therefore also counted without it. A value “on a cluster” is a hybrid's on the slab, corrected to the named method on a cluster that is cut from it, and so isn't independent of that hybrid's."}, {"for": ["Cl", "F"], "about": "Plane-wave PAW DFT on slabs in the DFT code, with no zero-point terms. A learned potential proposed the structures, r²SCAN+rVV10 converged them, and any other method is a single point on those. For five abstractions of H from silanes and germane by H or Br atoms in the gas, whose measured activation energies are 0.03 to 0.22 eV, r²SCAN+rVV10 and HSE06-D3(BJ) gave no barrier, and CCSD(T) on r²SCAN+rVV10's paths was 67% too low, so all missed our mark. The highest step of one atom's removal didn't predict the measured activation energies of eight whole etches of Si and SiO₂, and missed our mark. Three of those, all by halogens or their atoms, had a stage for which no path to a stable product was found, and the other five were off by 0.8 eV on average (about 80%). RPBE has no dispersion term, so can put a state that dispersion binds, as it does a large adsorbed molecule, far too high. The methods' agreement is therefore also counted without it."}], "members": [{"member": "Br", "note": "Its own record lists a doubt. Earlier steps left its group in a pit, and the value includes the relief of any strain there.", "r²SCAN+rVV10": -0.98, "HSE06-D3(BJ)": -1.09, "rev-vdW-DF2": -1.23, "RPBE": -2.12, "ωB97M-V on a cluster": -0.91}, {"member": "Cl", "note": "Its own record lists a doubt. A search for the etchant's first reaction there has a record of its own. Earlier steps left its group in a pit, and the value includes the relief of any strain there.", "r²SCAN+rVV10": -1.45, "HSE06-D3(BJ)": -1.57, "rev-vdW-DF2": -1.7, "RPBE": -2.6}, {"member": "F", "note": "Its own record lists a doubt. A search for the etchant's first reaction there has a record of its own. Earlier steps left its group in a pit, and the value includes the relief of any strain there.", "r²SCAN+rVV10": -2.72, "HSE06-D3(BJ)": -2.76, "rev-vdW-DF2": -3.14, "RPBE": -3.91}], "agreement": {"margin": 0.03, "all methods but RPBE and ωB97M-V on a cluster": {"on_each_member's_sign": {"agree": 3, "disagree": 0}, "on_each_pair's_order": {"agree": 3, "disagree": 0}}, "all methods": {"on_each_member's_sign": {"agree": 3, "disagree": 0}, "on_each_pair's_order": {"agree": 3, "disagree": 0}}, "HSE06-D3(BJ) against r²SCAN+rVV10": {"on_each_member's_sign": {"agree": 3, "disagree": 0}, "on_each_pair's_order": {"agree": 3, "disagree": 0}, "mean_difference": -0.09, "mean_absolute_difference_as_percent_of_the_mean_size": 5.2, "mean_absolute_difference_in_changes_between_members_as_percent_of_their_mean_size": 4.6}, "rev-vdW-DF2 against r²SCAN+rVV10": {"on_each_member's_sign": {"agree": 3, "disagree": 0}, "on_each_pair's_order": {"agree": 3, "disagree": 0}, "mean_difference": -0.307, "mean_absolute_difference_as_percent_of_the_mean_size": 17.9, "mean_absolute_difference_in_changes_between_members_as_percent_of_their_mean_size": 9.8}, "RPBE against r²SCAN+rVV10": {"on_each_member's_sign": {"agree": 3, "disagree": 0}, "on_each_pair's_order": {"agree": 3, "disagree": 0}, "mean_difference": -1.16, "mean_absolute_difference_as_percent_of_the_mean_size": 67.6, "mean_absolute_difference_in_changes_between_members_as_percent_of_their_mean_size": 2.9}}}]}